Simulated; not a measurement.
{"formula": "Ba2Ti3Ir4O18", "space_group": "P2_1/c", "property": "refractive index and optical absorption", "method": {"name": "r²SCAN by independent particles, moved to HSE06's gap, without excitons, local fields, phonons or spin–orbit coupling", "program": "dft", "known_error": "We have no test on magnets, and in our tests on 54 other crystals with direct gaps over 1.2 eV, it missed the refractive index measured below the gap by 3% on average."}, "notes": ["Spin–orbit coupling, which is left out, may change the gap and this spectrum.", "The onsets share the error of HSE06's gap. In our one test on a magnet of a 4d or 5d metal HSE06's gap was about 2 eV wider than the measured one, and in 44 magnetic insulators of 3d metals it missed by 0.7 eV on average.", "The remaining notes are on the crystal's structure and ground state.", "The magnetic orders were compared without spin–orbit coupling, which is strong on Ir, and can change which is lowest.", "r²SCAN can choose the wrong magnetic order, or give one to a crystal that really has none."], "caution": "Some of these results are doubtful; see the notes after them.", "values": {"refractive_index_at_long_wavelengths": 3.2, "electronic_permittivity": 10.2, "refractive_index_at_589_nm": 3.87, "refractive_index_at_589_nm_by_polarisation": {"at 13° from c": 2.4, "along b": 2.75, "at 34° from a": 5.69}, "birefringence_at_long_wavelengths": 1.079, "birefringence_at_589_nm": 3.294, "abbe_number": null, "onset_of_direct_absorption_at_1_per_μm_eV": 1.52, "onset_above_band_gap_eV": 0.03, "onset_of_direct_absorption_at_10_per_μm_eV": 1.65, "direct_absorption_at_589_nm_per_μm": 40, "efficiency_of_an_ideal_solar_cell_0.5_μm_thick_by_direct_absorption_percent": 31.2}, "structure": {"cell": {"a": 9.812, "b": 10.056, "c": 7.076, "beta": 110.68}, "sites": [["Ba", "4e", 0.196, 0.09, 0.6325], ["Ti", "2a", 0, 0, 0], ["Ti", "4e", 0.3862, 0.0115, 0.2662], ["Ir", "4e", 0.1146, 0.7491, 0.7308], ["Ir", "4e", 0.492, 0.7456, 0.4964], ["O", "4e", 0.0221, 0.5881, 0.2667], ["O", "4e", 0.0671, 0.165, 0.9136], ["O", "4e", 0.1054, 0.6652, 0.9771], ["O", "4e", 0.1944, 0.5682, 0.6687], ["O", "4e", 0.3029, 0.6915, 0.3602], ["O", "4e", 0.3236, 0.1736, 0.3604], ["O", "4e", 0.4025, 0.0879, 0.0441], ["O", "4e", 0.4177, 0.5782, 0.0506], ["O", "4e", 0.495, 0.6583, 0.7505]], "relaxed_in": "r²SCAN", "starting_structure": "a guess, made by putting other elements into another crystal's structure, and relaxing or resizing it with learned potentials"}, "ground_state": {"method": "r²SCAN", "program": "dft", "energy_above_hull_meV_per_atom": 3, "magnetic_order": "antiferromagnetic"}, "notes_on_the_results": {"notes": ["Every transition is moved up by 1.08 eV, which makes the least direct gap 1.50 eV, as in HSE06. That is also its band gap.", "The transition across r²SCAN's least direct gap is forbidden or nearly so: its Kane energy 2|p|²/m is under 0.01 eV. The first transition at that point whose mean Kane energy is 1 eV or more lies 0.88 eV higher.", "The polarisations' onsets lie close together: their spread, from where one reaches 1 per μm to where all do, is 0.06 eV.", "Up to 9 eV, the mean ε₂, smoothed by 0.1 eV, has peaks of 17 at 2.3 eV and 4.7 at 4.0 eV.", "Light of 589 nm lies above the direct gap, so the index there is the real part of a complex one, which we haven't tested and which can change fast with the wavelength. The mean index doesn't rise from 656 nm to 486, where it is 4.08 and 2.36, so it has no Abbe number.", "Sunlight (AM1.5G) offers 29.1 mA/cm² above the band gap of 1.50 eV, of which a film 500 nm thick on a mirror, with no reflection at its front, absorbs 28.3. With only the radiative loss of a perfect absorber with that gap, a film's efficiency would be 31.2%. That is as uncertain as the absorption near the edge.", "The shift exceeds the gap that it corrects, so the strength of the absorption near the edge is uncertain. Where that absorption is strong, the index is uncertain too, even at long wavelengths. In a magnet one shift for all transitions is crude, and those within an ion's own shell, which colour many such crystals, are missing. If p, d or f levels of Ir form a band edge, spin–orbit coupling mixes them, which can brighten a weak or forbidden transition, though not one that parity forbids.", "HSE06 can hold up moments and open a false gap in a compound of a 4d or 5d metal that is really a metal, as many ruthenates and molybdates are.", "The remaining notes are on the crystal's structure and ground state.", "The ground state's band edges weren't searched for again with spin–orbit coupling, so its gap with that may be too wide.", "Without a U, the gap in r²SCAN of a compound with moments on an open d shell can be several times too narrow.", "By the formula's charges, its Ir has four 5d electrons, and in an octahedron spin–orbit coupling usually leaves such an ion with no moment (J = 0). So the real crystal may well have no moments on Ir, and no order of them. In our tests K₂OsBr₆ and Ba₂YIrO₆ kept their moments even with the coupling, though both are really non-magnetic (Warzanowski et al., doi:10.1103/PhysRevB.108.125120, 2023; and Hammerath et al., arXiv:1707.06027, 2017)."]}, "run_times": {"this_property": ["HSE06 single point with band energies (108 atoms, 4 k-points, bands at 3 k-points, spin-polarised): 2.5 min on 32 vCPUs (AMD EPYC).", "r²SCAN single point with independent-particle optics (108 atoms, 36 k-points, 18-point k-mesh for the optics, 936 bands, k·p interpolation between the k-points, spin-polarised): 10 min on 16 vCPUs (AMD EPYC).", "r²SCAN single point with independent-particle optics (108 atoms, 36 k-points, 1 k-point for the optics, 300 empty bands, spin-polarised): 19 min on 16 vCPUs (AMD EPYC).", "Together these used 9.3 vCPU-hours."]}}